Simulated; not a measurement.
{"formula": "Na2HgNiF6", "space_group": "P2_1/c", "property": "Bader charges", "method": {"name": "r²SCAN+U (U = 2.4 eV on Ni), with Bader's analysis of the density", "program": "our DFT code", "known_error": "In our tests on over 100 crystals, our DFT code's and VASP's mean charges of an element differed by 0.01 e in the median, and by about 0.3 e at most, in perchlorates, where our DFT code's match a calculation with all the electrons."}, "notes": ["A Bader charge is not an oxidation state: in a salt it's usually smaller, and in an alloy it also counts how the atoms share the space.", "Our own script averages the atoms' charges, and gives any maximum of the density on a bond between two like atoms of a non-metal or metalloid to those atoms.", "The values leave out spin–orbit coupling.", "The remaining notes are on the crystal's structure and ground state.", "In our tests on five chlorides and bromides, the gap in r²SCAN with a U was up to 1.5 eV too narrow. We have tested no fluoride, whose gap may be several eV too narrow.", "r²SCAN+U can choose the wrong magnetic order, or give one to a crystal that really has none."], "structure": {"cell": {"a": 5.507, "b": 5.851, "c": 9.783, "beta": 124.99}, "sites": [["Na", "4e", 0.2493, 0.0568, 0.7357], ["Hg", "2a", 0, 0, 0], ["Ni", "2d", 0.5, 0, 0.5], ["F", "4e", 0.1434, 0.0797, 0.2717], ["F", "4e", 0.2428, 0.6711, 0.0473], ["F", "4e", 0.4211, 0.217, 0.0876]], "relaxed_in": "r²SCAN+U (U = 2.4 eV on Ni)", "starting_structure": "a calculated one from the Alexandria database"}, "values": {"mean_charges_e": {"Na": 0.91, "Hg": 1.31, "Ni": 1.49, "F": -0.77}, "mean_basin_volumes_Å3": {"Na": 8.3, "Hg": 18.3, "Ni": 8.7, "F": 14.3}}, "ground_state": {"method": "r²SCAN+U", "program": "our DFT code", "energy_above_hull_meV_per_atom": 24, "magnetic_order": "antiferromagnetic"}, "run_times": {"this_property": ["Our DFT code, r²SCAN+U single point with Bader charges (40 atoms, 96 k-points, spin-polarised): 2.3 min on 16 vCPUs (Intel Xeon)."]}}